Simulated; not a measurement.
{"formula": "Ca5MgTe6", "space_group": "C2/m", "property": "refractive index and optical absorption", "method": {"name": "r²SCAN+rVV10 by independent particles, moved to HSE06's gap, without excitons, local fields, phonons or spin–orbit coupling", "program": "dft", "known_error": "In our tests on 54 crystals with direct gaps over 1.2 eV, it missed the refractive index measured below the gap by 3% on average, while Abbe numbers were about a quarter too high, and absorption near the edge was often only half the measured."}, "notes": ["If p, d or f levels of Te form a band edge, spin–orbit coupling mixes them, which can brighten a weak or forbidden transition, though not one that parity forbids.", "The onsets share the error of HSE06's gap. In our tests on 150 semiconductors to which it gave 1 to 4 eV, HSE06 missed the measured gap by 0.3 eV on average, and was up to about 1 eV too narrow in ionic ones.", "Coordinates of k are in the reciprocal axes of the conventional cell.", "The remaining notes are on the crystal's structure and ground state.", "The gap in r²SCAN+rVV10 is typically 20 to 30% too narrow, by our tests.", "With spin–orbit coupling a gap in r²SCAN+rVV10 is usually too narrow, so it needn't be nearer the real one than the gap without."], "caution": "Some of these results are doubtful; see the notes after them.", "values": {"refractive_index_at_long_wavelengths": 2.49, "electronic_permittivity": 6.2, "refractive_index_at_589_nm": 2.69, "birefringence_at_long_wavelengths": 0.001, "birefringence_at_589_nm": 0.003, "abbe_number": null, "onset_of_direct_absorption_at_1_per_μm_eV": 3.04, "onset_above_band_gap_eV": 0.67, "onset_of_direct_absorption_at_10_per_μm_eV": 3.55, "direct_absorption_at_589_nm_per_μm": 0, "efficiency_of_an_ideal_solar_cell_0.5_μm_thick_by_direct_absorption_percent": 3.0}, "structure": {"cell": {"a": 7.693, "b": 13.328, "c": 7.691, "beta": 109.49}, "sites": [["Ca", "2a", 0, 0, 0], ["Ca", "4g", 0, 0.3307, 0], ["Ca", "4h", 0, 0.166, 0.5], ["Mg", "2d", 0, 0.5, 0.5], ["Te", "4i", 0.2592, 0, 0.7438], ["Te", "8j", 0.2425, 0.3384, 0.7435]], "relaxed_in": "r²SCAN+rVV10", "starting_structure": "a calculated one from the Alexandria database"}, "ground_state": {"method": "r²SCAN+rVV10", "program": "dft", "energy_above_hull_meV_per_atom": 21, "magnetic_order": "none"}, "notes_on_the_results": {"notes": ["Every transition is moved up by 0.32 eV, which makes the least direct gap 2.93 eV, as in HSE06. The band gap in HSE06 is 2.37 eV, and without phonons nothing is absorbed between the two.", "The transition across r²SCAN+rVV10's least direct gap, at a point near k = (0, 0.84, 0), is weak: its Kane energy 2|p|²/m is 0.02 eV, as a mean over polarisations. The first transition at that point whose mean Kane energy is 1 eV or more lies 0.68 eV higher.", "The polarisations' onsets lie close together: their spread, from where one reaches 1 per μm to where all do, is 0.01 eV.", "Up to 10 eV, the mean ε₂, smoothed, has peaks of 9.2 at 4.3 eV and 11 at 6.0 eV.", "The mean index rises by 0.1748 from 656 to 486 nm, for an Abbe number of 9.7, which doesn't count, since with phonons the crystal would absorb some of that light across its indirect gap.", "Sunlight (AM1.5G) offers 7.9 mA/cm² above the band gap of 2.37 eV, of which a film 500 nm thick on a mirror, with no reflection at its front, absorbs 1.6 by direct transitions. With only the radiative loss of a perfect absorber with that gap, a film's efficiency would be 3.0%. With so indirect a gap a real film also absorbs with a phonon's help, as silicon does, and could be far more efficient.", "Spin–orbit coupling, which is left out, narrows the least direct gap by 0.31 eV, and may move the onsets by as much. A solar cell's efficiency could be far from this one."]}, "run_times": {"this_property": ["HSE06 single point with band energies, 2 runs (12 atoms, 3×3×3 k-mesh): 27 s (bands at 3 k-points) and 32 s (bands at 1 k-point) on 16 vCPUs (AMD EPYC).", "r²SCAN+rVV10 single point with independent-particle optics, 2 runs (12 atoms, 60 k-points): 42 s (1 k-point for the optics, 53 empty bands) and 17 min (90 empty bands) on 4 vCPUs (AMD EPYC).", "Together these used 87 vCPU-minutes."]}}